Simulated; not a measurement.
{"series": "Wet etching by H₂O₂, as an oxidant, with 3 further water molecules: Si(SiH₃)(OH)R–SiH₃", "what_changes": "the group R on the centre", "about": "These values are gathered from the members' own records, and the series may have further members that aren't given here. A pair of members is compared in the methods that have both. The methods disagree on it if two put it in opposite orders, each by more than any stated margin, and it's otherwise too close to tell if one is within that margin. Signs are counted likewise. A percentage is null where the mean size is within the margin. Agreement between methods doesn't show that they're right.", "quantities": [{"quantity": "the free-energy barrier at 25 °C, in kJ/mol, as the largest rise from the separate reactants, their complex or an intermediate", "methods_and_checks": ["Each cluster is a free molecule, whose name gives the bond that breaks after a dash, or as atoms 1 and 2 of its SMILES, and one step's rate isn't a film's etch rate. The functionals' values are def2-TZVPD single points by PySCF 2.15.1, in SMD water unless another continuum is named, on B3LYP-D4's structures, which a learned potential proposed, and with B3LYP-D4's vibrations. Any CCSD(T) is Psi4 1.11's DLPNO, with MP2's correction to the basis limit and ωB97M-V's solvation. The separate reactants are the cluster alone, and the etchant with its waters, each at 1 mol/L but for water, which is pure. Every method's barrier is along the path whose top is the lowest found by ωB97M-V, though it may start from a minimum beside that path, and every method's highest free energy is on that same path, which needn't be the lowest by the other methods. These calculations missed their check against measurements. ωB97M-V's barriers are 13 kJ/mol (17%) off on average for molecules in water, and order 49 of 53 clearly different pairs rightly, but its differences are about as far off as the measured ones are large. Against films' etch rates it's 27 kJ/mol (30%) off for Si, Ge and their compounds, and 44 (54%) too low for metals' oxides. It orders only 24 of 35 clear pairs of films rightly, and wrongly makes nitride faster than silica in dilute HF, and Ge slower than Si in H₂O₂.", "In our oxidations by peroxides, ωB97M-V is on average 14 kJ/mol (about 12% of the barrier) above CCSD(T) at 100 highest saddles whose O–O is over 1.7 Å, by up to 49, but on average level with it at 292 shorter ones. So a barrier with a long O–O is probably too high, and its choice between two mechanisms with unlike O–O lengths is unreliable.", "The products' complex is the lowest oxidised form that was found, which may lie further steps beyond the last saddle."], "members": [{"member": "Si(SiH₃)₂(OH)–SiH₃", "note": "Oxidation in several steps.", "ωB97M-V": 103.2, "PBE0-D3(BJ)": 89.8, "r²SCAN-D4": 67.1, "LC-ωPBE-D3(BJ)": 119.0, "CCSD(T)": 109.2, "ωB97M-V in C-PCM": 110.0}, {"member": "Si(GeH₃)(SiH₃)(OH)–SiH₃", "note": "Oxidation in several steps.", "ωB97M-V": 105.9, "PBE0-D3(BJ)": 91.1, "r²SCAN-D4": 61.6, "LC-ωPBE-D3(BJ)": 126.4, "ωB97M-V in C-PCM": 113.5}, {"member": "Si(SiH₃)(SnH₃)(OH)–SiH₃", "note": "Oxidation in several steps.", "ωB97M-V": 112.9, "PBE0-D3(BJ)": 96.2, "r²SCAN-D4": 58.4, "LC-ωPBE-D3(BJ)": 137.8, "ωB97M-V in C-PCM": 114.2}, {"member": "Si(SiH₃)(CH₃)(OH)–SiH₃", "note": "Oxidation in several steps.", "ωB97M-V": 119.2, "PBE0-D3(BJ)": 106.4, "r²SCAN-D4": 88.9, "LC-ωPBE-D3(BJ)": 142.1, "ωB97M-V in C-PCM": 122.9}, {"member": "Si(SiH₃)(NH₂)(OH)–SiH₃", "note": "Oxidation in several steps.", "ωB97M-V": 68.9, "PBE0-D3(BJ)": 55.6, "r²SCAN-D4": 38.6, "LC-ωPBE-D3(BJ)": 78.8, "CCSD(T)": 83.4, "ωB97M-V in C-PCM": 68.6}, {"member": "Si(OSiH₃)(SiH₃)(OH)–SiH₃", "note": "Oxidation in several steps.", "ωB97M-V": 96.1, "PBE0-D3(BJ)": 83.7, "r²SCAN-D4": 61.7, "LC-ωPBE-D3(BJ)": 115.3, "ωB97M-V in C-PCM": 98.5}, {"member": "Si(BH₃⁻)(SiH₃)(OH)–SiH₃", "note": "Oxidation in one step.", "ωB97M-V": 129.9, "PBE0-D3(BJ)": 111.3, "r²SCAN-D4": 70.8, "LC-ωPBE-D3(BJ)": 155.0, "ωB97M-V in C-PCM": 123.7}, {"member": "Si(SiH₃)(PH₂)(OH)–SiH₃", "note": "Oxidation in several steps.", "ωB97M-V": 110.3, "LC-ωPBE-D3(BJ)": 114.0, "ωB97M-V in C-PCM": 118.0}, {"member": "Si(AsH₂)(SiH₃)(OH)–SiH₃", "note": "Oxidation in several steps.", "ωB97M-V": 93.0, "PBE0-D3(BJ)": 83.7, "r²SCAN-D4": 66.3, "LC-ωPBE-D3(BJ)": 110.7, "ωB97M-V in C-PCM": 90.9}]}, {"quantity": "the path's highest free energy above the separate reactants at 25 °C, in kJ/mol", "methods_and_checks": ["Each cluster is a free molecule, whose name gives the bond that breaks after a dash, or as atoms 1 and 2 of its SMILES, and one step's rate isn't a film's etch rate. The functionals' values are def2-TZVPD single points by PySCF 2.15.1, in SMD water unless another continuum is named, on B3LYP-D4's structures, which a learned potential proposed, and with B3LYP-D4's vibrations. Any CCSD(T) is Psi4 1.11's DLPNO, with MP2's correction to the basis limit and ωB97M-V's solvation. The separate reactants are the cluster alone, and the etchant with its waters, each at 1 mol/L but for water, which is pure. Every method's barrier is along the path whose top is the lowest found by ωB97M-V, though it may start from a minimum beside that path, and every method's highest free energy is on that same path, which needn't be the lowest by the other methods. These calculations missed their check against measurements. ωB97M-V's barriers are 13 kJ/mol (17%) off on average for molecules in water, and order 49 of 53 clearly different pairs rightly, but its differences are about as far off as the measured ones are large. Against films' etch rates it's 27 kJ/mol (30%) off for Si, Ge and their compounds, and 44 (54%) too low for metals' oxides. It orders only 24 of 35 clear pairs of films rightly, and wrongly makes nitride faster than silica in dilute HF, and Ge slower than Si in H₂O₂.", "In our oxidations by peroxides, ωB97M-V is on average 14 kJ/mol (about 12% of the barrier) above CCSD(T) at 100 highest saddles whose O–O is over 1.7 Å, by up to 49, but on average level with it at 292 shorter ones. So a barrier with a long O–O is probably too high, and its choice between two mechanisms with unlike O–O lengths is unreliable.", "The products' complex is the lowest oxidised form that was found, which may lie further steps beyond the last saddle."], "members": [{"member": "Si(SiH₃)₂(OH)–SiH₃", "ωB97M-V": 103.2, "PBE0-D3(BJ)": 89.8, "r²SCAN-D4": 67.1, "LC-ωPBE-D3(BJ)": 119.0, "CCSD(T)": 109.2, "ωB97M-V in C-PCM": 110.0}, {"member": "Si(GeH₃)(SiH₃)(OH)–SiH₃", "ωB97M-V": 105.9, "PBE0-D3(BJ)": 91.1, "r²SCAN-D4": 61.6, "LC-ωPBE-D3(BJ)": 126.4, "ωB97M-V in C-PCM": 113.5}, {"member": "Si(SiH₃)(SnH₃)(OH)–SiH₃", "ωB97M-V": 112.9, "PBE0-D3(BJ)": 96.2, "r²SCAN-D4": 58.4, "LC-ωPBE-D3(BJ)": 137.8, "ωB97M-V in C-PCM": 114.2}, {"member": "Si(SiH₃)(CH₃)(OH)–SiH₃", "ωB97M-V": 119.2, "PBE0-D3(BJ)": 106.4, "r²SCAN-D4": 88.9, "LC-ωPBE-D3(BJ)": 142.1, "ωB97M-V in C-PCM": 122.9}, {"member": "Si(SiH₃)(NH₂)(OH)–SiH₃", "ωB97M-V": 68.9, "PBE0-D3(BJ)": 55.6, "r²SCAN-D4": 38.6, "LC-ωPBE-D3(BJ)": 75.3, "CCSD(T)": 83.4, "ωB97M-V in C-PCM": 68.6}, {"member": "Si(OSiH₃)(SiH₃)(OH)–SiH₃", "ωB97M-V": 96.1, "PBE0-D3(BJ)": 83.7, "r²SCAN-D4": 61.7, "LC-ωPBE-D3(BJ)": 115.3, "ωB97M-V in C-PCM": 98.5}, {"member": "Si(BH₃⁻)(SiH₃)(OH)–SiH₃", "ωB97M-V": 129.9, "PBE0-D3(BJ)": 111.3, "r²SCAN-D4": 70.8, "LC-ωPBE-D3(BJ)": 155.0, "ωB97M-V in C-PCM": 123.7}, {"member": "Si(SiH₃)(PH₂)(OH)–SiH₃", "ωB97M-V": 110.3, "LC-ωPBE-D3(BJ)": 114.0, "ωB97M-V in C-PCM": 118.0}, {"member": "Si(AsH₂)(SiH₃)(OH)–SiH₃", "ωB97M-V": 93.0, "PBE0-D3(BJ)": 83.7, "r²SCAN-D4": 66.3, "LC-ωPBE-D3(BJ)": 110.7, "ωB97M-V in C-PCM": 90.9}]}, {"quantity": "the free energy of the whole reaction with the neutral reagent, between separate molecules with no explicit water at 25 °C, in kJ/mol", "methods_and_checks": ["Each cluster is a free molecule, whose name gives the bond that breaks after a dash, or as atoms 1 and 2 of its SMILES, and one step's rate isn't a film's etch rate. The functionals' values are def2-TZVPD single points by PySCF 2.15.1, in SMD water unless another continuum is named, on B3LYP-D4's structures, which a learned potential proposed, and with B3LYP-D4's vibrations. Any CCSD(T) is Psi4 1.11's DLPNO, with MP2's correction to the basis limit and ωB97M-V's solvation. The separate reactants are the cluster alone, and the etchant with its waters, each at 1 mol/L but for water, which is pure.", "Against eight measured equilibria, ωB97M-V's net reactions are 28 kJ/mol (109%) too favourable for the four in which HF replaces a borate's OH, and 6 (47%) off on average for the rest."], "members": [{"member": "Si(SiH₃)₂(OH)–SiH₃", "ωB97M-V": -517.2, "PBE0-D3(BJ)": -489.3, "r²SCAN-D4": -503.6, "LC-ωPBE-D3(BJ)": -505.8, "CCSD(T)": -525.8, "ωB97M-V in C-PCM": -519.5}, {"member": "Si(GeH₃)(SiH₃)(OH)–SiH₃", "ωB97M-V": -518.7, "PBE0-D3(BJ)": -490.8, "r²SCAN-D4": -505.3, "LC-ωPBE-D3(BJ)": -507.4, "CCSD(T)": -527.3, "ωB97M-V in C-PCM": -520.9}, {"member": "Si(SiH₃)(SnH₃)(OH)–SiH₃", "ωB97M-V": -515.0, "PBE0-D3(BJ)": -486.8, "r²SCAN-D4": -501.0, "LC-ωPBE-D3(BJ)": -503.5, "CCSD(T)": -522.5, "ωB97M-V in C-PCM": -517.2}, {"member": "Si(SiH₃)(CH₃)(OH)–SiH₃", "ωB97M-V": -534.9, "PBE0-D3(BJ)": -507.0, "r²SCAN-D4": -522.1, "LC-ωPBE-D3(BJ)": -523.4, "CCSD(T)": -543.3, "ωB97M-V in C-PCM": -537.0}, {"member": "Si(SiH₃)(NH₂)(OH)–SiH₃", "ωB97M-V": -539.5, "PBE0-D3(BJ)": -513.1, "r²SCAN-D4": -529.6, "LC-ωPBE-D3(BJ)": -527.5, "CCSD(T)": -549.2, "ωB97M-V in C-PCM": -541.9}, {"member": "Si(OSiH₃)(SiH₃)(OH)–SiH₃", "ωB97M-V": -546.3, "PBE0-D3(BJ)": -519.6, "r²SCAN-D4": -535.3, "LC-ωPBE-D3(BJ)": -534.8, "CCSD(T)": -555.8, "ωB97M-V in C-PCM": -548.1}, {"member": "Si(BH₃⁻)(SiH₃)(OH)–SiH₃", "ωB97M-V": -522.6, "PBE0-D3(BJ)": -493.9, "r²SCAN-D4": -508.5, "LC-ωPBE-D3(BJ)": -511.2, "CCSD(T)": -530.2, "ωB97M-V in C-PCM": -523.8}, {"member": "Si(SiH₃)(PH₂)(OH)–SiH₃", "ωB97M-V": -525.3, "PBE0-D3(BJ)": -497.8, "r²SCAN-D4": -512.7, "LC-ωPBE-D3(BJ)": -514.0, "CCSD(T)": -534.0, "ωB97M-V in C-PCM": -527.3}, {"member": "Si(AsH₂)(SiH₃)(OH)–SiH₃", "ωB97M-V": -522.8, "PBE0-D3(BJ)": -494.9, "r²SCAN-D4": -509.8, "LC-ωPBE-D3(BJ)": -511.7, "CCSD(T)": -531.1, "ωB97M-V in C-PCM": -525.1}], "agreement": {"margin": 4.0, "all methods": {"on_each_member's_sign": {"agree": 9, "disagree": 0}, "on_each_pair's_order": {"agree": 28, "disagree": 0, "too_close_to_tell": 8}}, "PBE0-D3(BJ) against ωB97M-V": {"on_each_member's_sign": {"agree": 9, "disagree": 0}, "on_each_pair's_order": {"agree": 29, "disagree": 0, "too_close_to_tell": 7}, "mean_difference": 27.7, "mean_absolute_difference_as_percent_of_the_mean_size": 5.3, "mean_absolute_difference_in_changes_between_members_as_percent_of_their_mean_size": 6.4}, "r²SCAN-D4 against ωB97M-V": {"on_each_member's_sign": {"agree": 9, "disagree": 0}, "on_each_pair's_order": {"agree": 29, "disagree": 0, "too_close_to_tell": 7}, "mean_difference": 12.7, "mean_absolute_difference_as_percent_of_the_mean_size": 2.4, "mean_absolute_difference_in_changes_between_members_as_percent_of_their_mean_size": 12.5}, "LC-ωPBE-D3(BJ) against ωB97M-V": {"on_each_member's_sign": {"agree": 9, "disagree": 0}, "on_each_pair's_order": {"agree": 29, "disagree": 0, "too_close_to_tell": 7}, "mean_difference": 11.4, "mean_absolute_difference_as_percent_of_the_mean_size": 2.2, "mean_absolute_difference_in_changes_between_members_as_percent_of_their_mean_size": 2.1}, "CCSD(T) against ωB97M-V": {"on_each_member's_sign": {"agree": 9, "disagree": 0}, "on_each_pair's_order": {"agree": 28, "disagree": 0, "too_close_to_tell": 8}, "mean_difference": -8.54, "mean_absolute_difference_as_percent_of_the_mean_size": 1.6, "mean_absolute_difference_in_changes_between_members_as_percent_of_their_mean_size": 6.8}, "ωB97M-V in C-PCM against ωB97M-V": {"on_each_member's_sign": {"agree": 9, "disagree": 0}, "on_each_pair's_order": {"agree": 29, "disagree": 0, "too_close_to_tell": 7}, "mean_difference": -2.06, "mean_absolute_difference_as_percent_of_the_mean_size": 0.4, "mean_absolute_difference_in_changes_between_members_as_percent_of_their_mean_size": 3.1}}}]}